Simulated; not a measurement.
{"formula": "LuNiB4", "space_group": "Pbam", "property": "optical response and colour of a metal", "method": {"name": "r²SCAN", "program": "dft", "known_error": "In our tests on 21 metals, its reflectance near 633 nm missed the measured one by 4 percentage points in the median, but by 19 to 28 in copper, TiN and AuAl₂, and in an earlier test by 38 in VN."}, "notes": ["The spectrum is that of independent particles, without local fields or spin–orbit coupling. The free electrons' damping isn't calculated, but taken as 0.1 eV. The transitions between bands are smeared by 0.1 eV, and their lifetimes, which would smooth peaks and dips, are left out.", "A reflectance is a flat surface's at normal incidence, and the colour is that of its mirror reflection in daylight. They and ε are means over polarisations. The film is free-standing and has that mean ε, and the sunlight is AM1.5G. The sphere is far smaller than the wavelength, and a value for a range is a mean over photon energy.", "The lowest plasmon is taken as the first energy at which ε₁ rises through zero with an ε₂ under 2, or under 5 if that zero is sharp. The strongest peak of energy loss can lie far higher. Over 8 eV ε₁ often grazes zero, so the plasmon can be many eV wide, and another zero could have counted. Its energy hasn't been tested against measurement."], "values": {"unscreened_plasma_energy_of_free_electrons_eV": 3.39, "least_unscreened_plasma_energy_over_polarisations_eV": 2.35, "polarisation_of_plasmon_and_onset": "along c", "lowest_plasmon_eV": 20.48, "interband_onset_eV": null, "reflectance_percent": {"450 nm": 38, "550 nm": 38, "633 nm": 42, "650 nm": 42}, "permittivity_at_633_nm": {"ε1": 3.1, "ε2": 12}, "interband_ε2": {"0.5 eV": 53, "0.75 eV": 41, "1 eV": 24, "1.25 eV": 17, "1.5 eV": 13, "2 eV": 12, "3 eV": 11, "5 eV": 9.1}, "colour_CIELAB": {"L*": 69, "a*": 4, "b*": 1, "C*": 4}, "sunlight_absorbed_by_an_opaque_piece_percent": 51, "daylight_through_a_10_nm_film_percent": 38, "width_of_hyperbolic_range_eV": 0.0, "absorption_of_a_small_sphere_in_water_um2_per_um3": {"400 to 700 nm": 15, "700 to 1350 nm": 8.5}, "mean_interband_ε2_from_800_to_2500_nm": 28}, "structure": {"cell": {"a": 5.837, "b": 11.321, "c": 3.337}, "sites": [["Lu", "4g", 0.1271, 0.1503, 0], ["Ni", "4g", 0.1338, 0.4117, 0], ["B", "4h", 0.0218, 0.6921, 0.5], ["B", "4h", 0.114, 0.5477, 0.5], ["B", "4h", 0.1364, 0.9672, 0.5], ["B", "4h", 0.2138, 0.8144, 0.5]], "relaxed_in": "r²SCAN", "starting_structure": "a calculated one from the Materials Project"}, "ground_state": {"method": "r²SCAN", "program": "dft", "energy_above_hull_meV_per_atom": 0, "magnetic_order": "none"}, "notes_on_the_results": {"notes": ["The free electrons' plasma energy is 3.39 eV (3.2 along a, 2.4 along b and 4.4 along c). The plasmon is given for light polarised along c, where the crystal conducts best. That polarisation's ε₁ first rises through zero at 1.57 eV, but with an ε₂ of 14 that is too damped to count as a plasmon. The lowest zero that is sharp, or has little loss, is the plasmon at 20.48 eV.", "For light polarised along c, the ε₂ of the transitions between bands is already over 1 at 0.3 eV, the lowest energy that is looked at, so no onset is given. A clear window, in which it stays under 1 just above the plasmon, is looked for only where the plasmon lies under 5 eV.", "At 633 nm, depending on the polarisation, it reflects 39% along a, 44% along b and 43% along c, a contrast of 5 points.", "The absorption of a small sphere of it in water has no strong, clear peak between 0.5 and 5 eV, but rises to 47 μm² per μm³ by 5 eV. The sphere's plasmon needs ε₁ near −3.5 and a small ε₂.", "From 4.16 eV to 5.37 eV, ε₁ is negative for one polarisation and positive for another, and that is the widest of several such stretches. But to count as hyperbolic it has to be larger in size than ε₂ in both, and no such range is 0.05 eV wide. Within that stretch it comes nearest at 4.88 eV, where ε is 4.1 + 10i along a, 4.9 + 10i along b and −1.1 + 7.7i along c."]}, "run_times": {"this_property": ["r²SCAN single point with independent-particle optics (24 atoms, 288 k-points, 144-point k-mesh for the optics, 230 bands, k·p interpolation between the k-points): 77 s on 16 vCPUs (AMD EPYC)."]}}